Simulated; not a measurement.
{"formula": "Na2PaPuTe4", "space_group": "P2/m", "property": "magnetic ground state among collinear orders", "method": {"name": "r²SCAN+rVV10", "program": "dft", "known_error": "On compounds of Ce, Yb and the actinides in our tests, it told rightly whether a magnet has a net moment or is an antiferromagnet in 29 of 41, and gave moments to 30 of 43 that have no magnetic order."}, "notes": ["The moments are spins alone, and a site's is that within a sphere whose radius is about 0.4 of its atom's shortest bond.", "A label such as Te1 counts that element's sites, in the structure's order.", "The values with spin–orbit coupling rest on a further run, with no atom moved and the spins started along c. All the others leave it out. A small change in an actinide's spin doesn't show that the coupling matters little.", "The polarisation is averaged over about 0.1 eV.", "Few compounds of Pa have been made, so a missing competing phase is likelier than usual.", "A partly filled 5f shell has several states in r²SCAN, and a calculation can end in one that is up to 0.1 eV per atom above the lowest, with another gap and another ranking of the magnetic orders. In our tests, r²SCAN's volumes for metals with moments on uranium, plutonium or americium ran from 6% too small to 15% too large.", "The moments on protactinium and plutonium are the spins alone, without the orbital moment, which opposes the spin and is usually as large or larger. The real moments on protactinium and plutonium, and their order, may be quite different, and in many such metals they vanish. With five 5f electrons plutonium's real moment is about 1 μB at most, and with six it is zero, so a larger spin here doesn't mean a larger real moment.", "r²SCAN+rVV10 can give a metal moments that are too large, or that the real one lacks, and can choose the wrong order."], "caution": "Some of these results are doubtful; see the notes after them.", "values": {"magnetic_order": "ferromagnetic", "kind_of_order_is_decided_in_this_method": true, "net_moment_μB_per_formula_unit": 7.0, "magnetisation_T": 0.32, "site_moments_μB": {"Pa": 1.34, "Pu": 5.24, "Te1": -0.05, "Te2": -0.06}, "spin_polarisation_at_fermi_level_percent": 100, "whole_band_gap_of_the_insulating_spin_eV": 2.03, "with_spin_orbit": {"sizes_of_spin_moments_μB": {"Pa": 1.25, "Pu": 5.02}, "net_spin_moment_μB_per_formula_unit": 6.77}, "without_it_on_the_same_k_points": {"sizes_of_spin_moments_μB": {"Pa": 1.37, "Pu": 5.23}, "net_spin_moment_μB_per_formula_unit": 7.0}, "list_of_orders": [{"order": "parallel spins", "energy_meV_per_magnetic_atom": 0}, {"order": "spins opposed in none of the Pa–Pa pairs at 4.46 Å, none of the Pa–Pu pairs at 4.48 Å and all of the Pa–Pa pairs at 7.88 Å", "energy_meV_per_magnetic_atom": 3.0}, {"order": "spins opposed in none of the Pa–Pa pairs at 4.46 Å, 1/4 of the Pa–Pu pairs at 4.48 Å and all of the Pa–Pa pairs at 7.88 Å", "energy_meV_per_magnetic_atom": 15.6}, {"order": "Pa opposed to Pu (spins opposed in none of the Pa–Pa pairs at 4.46 Å, all of the Pa–Pu pairs at 4.48 Å and none of the Pa–Pa pairs at 7.88 Å)", "energy_meV_per_magnetic_atom": 38}, {"order": "spins opposed in all of the Pa–Pa pairs at 4.46 Å, half of the Pa–Pu pairs at 4.48 Å and none of the Pa–Pa pairs at 7.88 Å", "energy_meV_per_magnetic_atom": 49}]}, "structure": {"cell": {"a": 7.773, "b": 4.458, "c": 7.883, "beta": 108.87}, "sites": [["Na", "1a", 0, 0, 0], ["Na", "1e", 0.5, 0.5, 0], ["Pa", "1f", 0, 0.5, 0.5], ["Pu", "1g", 0.5, 0, 0.5], ["Te", "2m", 0.2433, 0, 0.7419], ["Te", "2n", 0.2473, 0.5, 0.2575]], "relaxed_in": "r²SCAN+rVV10", "starting_structure": "a calculated one from the Alexandria database"}, "ground_state": {"method": "r²SCAN+rVV10", "program": "dft", "energy_above_hull_meV_per_atom": 6}, "notes_on_the_results": {"notes": ["By their coarse meshes of k-points, the list's energies can be several meV off.", "This is the lowest state found from 12 collinear starts. The list's distances and energies, per Pa or Pu atom, are from rougher runs with fewer k-points, on the structure relaxed from parallel spins. With the full k-points, and relaxed only where that promised a gain, the best other state lies 5.4 meV per Pa or Pu atom higher. The list leaves out further states, from +40 up.", "It is a half-metal, with its gap in the minority spin. DFT can miss strong correlation in the 5f bands of protactinium and plutonium, so the real states at the Fermi level may be quite different."]}}